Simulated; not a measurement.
{"material": "amorphous SiO₂/largely crystalline HfO₂ with an oxide layer of 75% La and 25% Rb", "family": "dipole layers between amorphous silica and largely crystalline hafnia", "design": {"dopant": "Rb", "codopant": "La", "share": 75}, "added_cations_1e14_per_cm2": {"La": 5.44, "Rb": 1.81}, "method": "Learned potentials made this structure. NEP89 quenched the two films, and PET-MAD relaxed them, and then, with every mass set to 25 u, melted the middle of the stack at 5000 K, held it at 3200 K for 4.5 ps, cooled it to 1400 K in 9 ps and then to 100 K, and relaxed it. r²SCAN at 500 eV (PAW, Γ point, dipole correction) then relaxed it for up to 12 steps, towards 0.12 eV/Å. Atoms tagged 0 stayed where the potentials put them, and those tagged 2 moved as one body. The undoped stacks' and crystalline oxides' values were calculated beforehand in the DFT code, with the same PAW files. A threshold shift is the vacuum step of a blank, which is the same stack with a layer of HfO₂, less this stack's.", "check_against_measurements": "This method missed its check: for six elements, differences between mean shifts were 0.32 V off, where 0.25 was allowed and predicting no change gives 0.44. That supports a large change's direction, and not its size. The other quantities are unchecked. No measured shift was compared for Rb.", "limits": "There is no silicon channel, gate metal or fixed charge, and the layer was put at the interface by hand. The potentials have no explicit long-range electrostatics. PET-MAD's energies favour large dipoles more than r²SCAN's do, so it probably exaggerates differences between layers. The slab's free faces can set its gap. The melt's height is fixed by an assumed volume for each oxide, which the added thickness mostly repeats.", "note": "This is one small glass. Its step scatters from glass to glass by 0.6 to 1.2 V, depending on the layer, so only the mean of many is a prediction. A state's shares are as the DFT code divides it among the atoms, and another division would give other shares.", "zero_of_the_shifts": "The blank only adds HfO₂ to HfO₂, which should shift nothing, yet its vacuum step lies 0.26 ± 0.05 V from that of the stack with no layer, for an unknown cause. So the zero of these shifts is unsure by about that much, and those from the blank were mostly more negative than the measured ones.", "threshold_shift_of_all_cells_V": {"mean": -1.153, "standard_error": 0.085, "cells": 126, "mean_from_the_stack_with_no_layer": -0.885}, "r2SCAN": {"vacuum_step_hafnia_less_silica_eV": -0.909, "slab_gap_eV": 4.158, "highest_filled_state_shares": {"O": 0.94, "Si": 0.0, "Hf": 0.03, "La": 0.02, "Rb": 0.0}, "lowest_empty_state_shares": {"O": 0.41, "Si": 0.0, "Hf": 0.56, "La": 0.04, "Rb": 0.0}, "threshold_shift_V": -0.662, "largest_force_left_eV_per_angstrom": 0.087, "dopants": {"La": {"effective_coordination_number": 4.98, "oxygen_bond_angstrom": 2.408, "share_of_its_oxygens_on_Si": 0.45, "share_of_its_oxygens_on_Hf": 0.62}, "Rb": {"effective_coordination_number": 4.76, "oxygen_bond_angstrom": 2.908, "share_of_its_oxygens_on_Si": 0.55, "share_of_its_oxygens_on_Hf": 0.55}}, "Si_O_Si_bridges": 42, "oxygens_on_one_Si": 12, "O_O_bonds": 0}, "structure_from_the_learned_potentials": {"cell_angstrom": [10.5, 10.5, 30.0], "elements": "O Si Si O O Si Si O O Si O O O O O O Si Si O O O O O Si O O O O O Si O O Si Si Si O O O O O Si O Si O O Si O Si O O O O O O Si Si Si O Si O Si O O O O O Si Si Si O O O O O O O Hf O O Hf Hf O Hf O Hf O O Hf O O O Hf O O Hf O Hf O O Hf O O O O Hf O O O Hf Hf O O O Hf O Hf O Hf O O O Hf O Hf O Hf O O O Hf O O Hf O O Hf O Hf O O O Hf O O La Rb La O La O La O O La La O O O Rb O O O", "tags": "011101101001001000001100111100000101100011010011010001100011010011011000122121121211212112122221111211222212211222212111211221121211122122112122111111111111111111", "positions_angstrom": [[3.617, 1.126, 7.561], [8.487, 2.941, 11.456], [9.495, 1.668, 13.951], [8.469, 1.536, 10.568], [2.63, 7.328, 5.734], [7.157, 7.286, 12.006], [1.64, 1.208, 10.885], [6.095, 4.151, 5.971], [6.818, 6.517, 13.411], [1.507, 3.139, 6.357], [9.418, 0.23, 6.188], [1.852, 8.131, 10.184], [2.141, 4.634, 6.118], [0.182, 6.115, 6.18], [5.885, 2.716, 10.304], [10.441, 2.784, 6.024], [6.279, 2.517, 6.161], [1.749, 6.162, 6.51], [7.219, 9.412, 7.04], [8.988, 1.961, 8.111], [7.312, 8.902, 12.186], [9.533, 2.703, 12.685], [2.459, 2.173, 5.46], [8.832, 9.543, 7.141], [4.701, 4.624, 11.696], [8.527, 0.445, 13.461], [2.77, 0.443, 15.38], [4.106, 9.076, 10.689], [9.32, 8.074, 6.744], [2.61, 7.685, 8.83], [4.846, 8.746, 6.501], [6.202, 2.205, 7.76], [6.778, 5.261, 6.962], [1.277, 0.994, 15.628], [9.443, 6.507, 7.116], [0.391, 1.008, 9.896], [7.142, 3.351, 12.301], [1.699, 2.822, 7.952], [9.465, 6.393, 8.747], [7.808, 2.2, 5.71], [2.637, 8.894, 11.429], [5.672, 7.067, 11.299], [3.26, 8.761, 6.277], [0.328, 5.753, 10.886], [5.09, 1.649, 5.445], [9.194, 1.832, 6.486], [2.953, 1.52, 9.975], [7.852, 9.503, 13.64], [9.324, 9.931, 8.639], [8.288, 6.638, 11.087], [3.969, 6.852, 9.143], [2.619, 8.9, 7.755], [6.53, 4.688, 8.461], [1.97, 10.349, 11.711], [5.561, 3.263, 11.83], [3.077, 2.262, 8.588], [6.088, 8.315, 7.407], [6.265, 6.781, 6.917], [9.367, 5.729, 10.27], [8.865, 4.153, 10.42], [3.602, 1.123, 5.93], [4.799, 2.339, 12.908], [8.343, 5.433, 6.617], [1.749, 6.509, 8.118], [0.552, 1.119, 14.119], [8.98, 2.289, 15.337], [5.746, 3.326, 8.838], [9.373, 0.951, 9.338], [4.949, 7.832, 10.104], [5.972, 8.356, 9.04], [3.092, 10.142, 5.427], [4.138, 3.494, 8.688], [3.16, 9.875, 18.616], [0.348, 7.825, 22.549], [0.397, 9.576, 24.504], [9.291, 9.515, 21.046], [1.763, 9.574, 23.029], [0.794, 4.138, 18.357], [9.538, 5.632, 20.578], [7.012, 2.567, 23.048], [9.803, 7.705, 20.515], [5.6, 0.822, 22.559], [2.473, 3.73, 17.34], [8.015, 4.316, 18.464], [9.604, 4.318, 24.14], [0.276, 0.347, 16.663], [8.456, 9.572, 24.569], [7.67, 6.252, 17.954], [2.0, 2.823, 20.873], [8.123, 4.317, 22.761], [4.408, 1.649, 20.233], [7.012, 6.068, 23.047], [3.198, 9.572, 24.564], [8.458, 6.072, 24.569], [1.763, 2.573, 23.027], [6.472, 9.587, 20.797], [2.526, 8.148, 19.446], [0.533, 1.036, 19.329], [1.42, 2.648, 15.92], [7.015, 9.569, 23.043], [2.002, 9.64, 20.878], [0.578, 7.804, 19.089], [5.642, 2.568, 24.52], [5.596, 4.317, 22.561], [1.762, 6.074, 23.029], [2.878, 7.824, 22.745], [6.472, 5.657, 16.347], [8.126, 7.819, 22.756], [9.602, 7.82, 24.139], [8.036, 4.22, 20.433], [8.077, 7.567, 19.479], [5.598, 7.813, 22.561], [8.456, 2.567, 24.573], [9.604, 0.821, 24.138], [5.642, 6.066, 24.52], [2.546, 0.907, 19.776], [0.346, 4.323, 22.548], [6.233, 0.82, 19.81], [6.634, 9.433, 14.759], [1.808, 5.927, 20.892], [0.399, 2.573, 24.505], [0.685, 4.393, 20.373], [3.917, 4.765, 18.439], [4.345, 4.321, 24.142], [5.641, 9.57, 24.51], [4.508, 6.178, 17.017], [9.603, 2.991, 20.658], [2.88, 0.822, 22.743], [6.743, 2.73, 20.877], [4.345, 7.82, 24.142], [6.725, 5.813, 20.906], [3.121, 7.534, 17.509], [9.659, 0.864, 20.672], [2.876, 4.326, 22.745], [0.398, 6.072, 24.506], [6.033, 7.675, 20.328], [0.351, 0.827, 22.547], [4.346, 0.82, 24.14], [5.875, 7.169, 18.308], [4.13, 7.328, 20.252], [8.129, 0.82, 22.753], [7.11, 7.423, 15.194], [3.199, 2.573, 24.556], [3.199, 6.075, 24.561], [2.244, 4.764, 10.831], [0.538, 8.074, 15.87], [4.168, 6.288, 13.476], [8.76, 8.294, 14.2], [9.652, 2.167, 17.582], [8.216, 1.114, 19.281], [4.383, 9.72, 16.639], [3.544, 4.76, 15.797], [5.797, 0.376, 17.976], [4.286, 3.943, 20.58], [2.693, 2.799, 13.761], [2.807, 7.951, 12.69], [2.395, 4.908, 13.035], [2.919, 2.067, 18.113], [6.352, 2.88, 15.325], [8.572, 7.192, 16.567], [4.95, 7.525, 15.454], [1.59, 2.568, 11.733]]}, "structure_after_r2SCAN": {"cell_angstrom": [10.5, 10.5, 30.0], "elements": "O Si Si O O Si Si O O Si O O O O O O Si Si O O O O O Si O O O O O Si O O Si Si Si O O O O O Si O Si O O Si O Si O O O O O O Si Si Si O Si O Si O O O O O Si Si Si O O O O O O O Hf O O Hf Hf O Hf O Hf O O Hf O O O Hf O O Hf O Hf O O Hf O O O O Hf O O O Hf Hf O O O Hf O Hf O Hf O O O Hf O Hf O Hf O O O Hf O O Hf O O Hf O Hf O O O Hf O O La Rb La O La O La O O La La O O O Rb O O O", "tags": "011101101001001000001100111100000101100011010011010001100011010011011000122121121211212112122221111211222212211222212111211221121211122122112122111111111111111111", "positions_angstrom": [[3.617, 1.126, 7.561], [8.586, 2.828, 11.514], [9.739, 1.379, 14.015], [8.473, 1.472, 10.572], [2.63, 7.328, 5.734], [7.196, 7.164, 12.013], [1.666, 1.213, 10.919], [6.095, 4.151, 5.971], [6.889, 6.324, 13.378], [1.507, 3.139, 6.357], [9.418, 0.23, 6.188], [1.847, 8.155, 10.165], [2.141, 4.634, 6.118], [0.182, 6.115, 6.18], [5.912, 2.732, 10.304], [10.441, 2.784, 6.024], [6.279, 2.517, 6.161], [1.749, 6.162, 6.51], [7.219, 9.412, 7.04], [8.988, 1.961, 8.111], [7.446, 8.739, 12.325], [9.581, 2.429, 12.755], [2.459, 2.173, 5.46], [8.832, 9.543, 7.141], [4.77, 4.544, 11.857], [8.689, 0.157, 13.696], [2.994, -0.352, 15.223], [4.123, 9.08, 10.675], [9.32, 8.074, 6.744], [2.61, 7.685, 8.83], [4.846, 8.746, 6.501], [6.202, 2.205, 7.76], [6.778, 5.261, 6.962], [1.589, 0.376, 15.441], [9.443, 6.507, 7.116], [0.406, 1.038, 9.923], [7.234, 3.275, 12.318], [1.699, 2.822, 7.952], [9.465, 6.393, 8.747], [7.808, 2.2, 5.71], [2.656, 8.875, 11.41], [5.689, 7.066, 11.313], [3.26, 8.761, 6.277], [0.372, 5.798, 10.875], [5.09, 1.649, 5.445], [9.194, 1.832, 6.486], [2.956, 1.535, 9.98], [8.039, 9.192, 13.81], [9.324, 9.931, 8.639], [8.268, 6.525, 11.032], [3.969, 6.852, 9.143], [2.619, 8.9, 7.755], [6.53, 4.688, 8.461], [2.005, 10.329, 11.7], [5.647, 3.181, 11.864], [3.077, 2.262, 8.588], [6.088, 8.315, 7.407], [6.265, 6.781, 6.917], [9.415, 5.672, 10.26], [9.026, 4.061, 10.507], [3.602, 1.123, 5.93], [4.921, 2.164, 12.88], [8.343, 5.433, 6.617], [1.749, 6.509, 8.118], [0.801, 0.821, 14.017], [9.392, 2.009, 15.447], [5.746, 3.326, 8.838], [9.396, 0.943, 9.336], [4.958, 7.827, 10.107], [5.972, 8.356, 9.04], [3.092, 10.142, 5.427], [4.138, 3.494, 8.688], [3.882, 8.878, 18.81], [0.963, 6.973, 22.614], [1.011, 8.724, 24.569], [9.831, 8.69, 21.139], [2.377, 8.723, 23.094], [1.472, 3.217, 18.462], [10.15, 4.783, 20.717], [7.626, 1.716, 23.112], [10.287, 6.866, 20.608], [6.215, -0.029, 22.624], [3.109, 2.761, 17.428], [8.596, 3.593, 18.482], [10.218, 3.467, 24.204], [0.526, -0.265, 16.438], [9.07, 8.72, 24.634], [8.117, 5.495, 17.867], [2.588, 1.954, 20.929], [8.737, 3.466, 22.826], [4.972, 0.87, 20.267], [7.626, 5.217, 23.112], [3.813, 8.721, 24.628], [9.072, 5.22, 24.634], [2.377, 1.722, 23.091], [6.998, 8.743, 20.808], [3.087, 7.165, 19.638], [1.167, 0.151, 19.326], [1.907, 1.944, 15.962], [7.629, 8.718, 23.108], [2.592, 8.803, 20.968], [1.101, 7.005, 19.252], [6.256, 1.716, 24.585], [6.21, 3.466, 22.626], [2.376, 5.223, 23.094], [3.492, 6.973, 22.81], [6.89, 5.05, 16.237], [8.741, 6.968, 22.821], [10.216, 6.969, 24.204], [8.631, 3.431, 20.457], [8.604, 6.669, 19.494], [6.212, 6.962, 22.625], [9.071, 1.716, 24.638], [10.218, -0.031, 24.203], [6.257, 5.214, 24.585], [3.173, 0.0, 19.818], [0.961, 3.471, 22.613], [6.827, 0.034, 19.892], [6.832, 9.026, 14.937], [2.44, 5.077, 20.931], [1.013, 1.722, 24.57], [1.288, 3.527, 20.454], [4.604, 3.777, 18.423], [4.959, 3.47, 24.206], [6.256, 8.718, 24.575], [4.92, 5.396, 17.076], [10.188, 2.154, 20.631], [3.494, -0.03, 22.808], [7.352, 1.917, 20.921], [4.959, 6.969, 24.206], [7.32, 4.973, 20.998], [3.431, 6.464, 17.753], [10.31, 0.008, 20.693], [3.49, 3.475, 22.81], [1.012, 5.22, 24.571], [6.592, 6.816, 20.39], [0.965, -0.024, 22.612], [4.961, -0.031, 24.205], [6.333, 6.269, 18.396], [4.718, 6.308, 20.392], [8.743, -0.032, 22.818], [7.391, 6.968, 15.255], [3.814, 1.721, 24.621], [3.814, 5.223, 24.626], [2.262, 4.769, 11.028], [0.888, 7.497, 16.121], [4.303, 6.305, 13.516], [8.953, 7.944, 14.266], [10.137, 1.467, 17.646], [8.826, 0.265, 19.365], [4.768, 9.384, 16.72], [3.944, 3.942, 15.872], [6.381, -0.25, 18.036], [4.89, 3.199, 20.655], [2.904, 2.73, 13.85], [2.866, 7.843, 12.6], [2.5, 4.888, 13.248], [3.557, 0.955, 17.962], [6.711, 2.42, 15.167], [8.891, 6.671, 16.573], [5.242, 6.979, 15.65], [1.652, 2.556, 11.806]]}, "run_times": ["melt and quench of 2 cells with the learned potential PET-MAD, 64 runs (162 atoms): 1,971 to 5,144 s each on 4 vCPUs (AMD EPYC, Intel Xeon).", "r²SCAN relaxation, 126 runs (162 atoms): 99 to 1,410 s each on 16 vCPUs (AMD EPYC, Intel Xeon).", "HSE06 single point, 4 runs (162 atoms): 381 to 1,614 s each on 16 vCPUs (AMD EPYC, Intel Xeon)."]}